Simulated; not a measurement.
{"film": "MoSi2", "face": "tetragonal MoSi₂(110)", "precursor": "Mo(CO)6", "co_reactants": ["SiH3CH3"], "about": "A calculated cycle of thermal atomic layer deposition (ALD), in growth on one face of the film itself, so it says nothing of nucleation on another material. Its values are calculated, and use a measurement only where they say so. The precursor and the process may never have been tried, and volatility wasn't calculated. * marks an adsorbed species, (g) a gas and (s) a solid. Formulas show which atoms are joined, and no multiple bonds.", "caveat": "In rev-vdW-DF2's tests of this slab with Cl, CO and an adatom, a finer k-mesh than the energies' moved an energy of adsorption by up to 0.005 eV (0.2%), a wider cell (where the site was the same) by 0.007 eV (0.3%), and more held layers by 0.04 eV (2.1%), where the percentages are of those energies' mean size. The film is taken to be this form of the crystal, though it may grow in another, or be amorphous.", "series": ["Thermal ALD on tetragonal MoSi₂(110) with SiH3CH3, in which the metal's precursor changes", "Thermal ALD on tetragonal MoSi₂(110) from Mo(CO)6, in which the co-reactant changes", "Thermal ALD from Mo(CO)6 and SiH3CH3, in which the film or its face changes"], "conditions": "Mo(CO)6 at 10 Pa for 2 s, then SiH3CH3 at 100 Pa for 10 s, each followed by 5 s in vacuum.", "method": {"slab": "The slab was cut from the crystal at rev-vdW-DF2's lattice (a = 3.215, c = 7.867 Å), and is 6.8 Å thick, with its lowest 50% of atoms held and Mo and Si outermost. In rev-vdW-DF2 its surface energy is 8% above that of the lowest face that was tried, (112), at chemical potentials midway between those of the film's equilibria with its two neighbouring solids.", "dft": "Plane-wave PAW DFT in our DFT code. Each adsorbed fragment and each step was calculated alone on a slab about 11 to 14 Å wide. Learned potentials proposed poses and paths, and rev-vdW-DF2 gave the structures and the adsorbates' harmonic vibrations. r²SCAN+rVV10, optB88-vdW and RPBE are single points on those. optB88-vdW is close kin to rev-vdW-DF2, so their agreement shows little. RPBE has no dispersion, and can leave a molecule unbound on those structures, which acts as a false barrier to its landing, so its kinetics means little for bulky precursors.", "network": "The steps were listed by rule: the loss of each ligand, the scissions of small fragments, chosen transfers of H and of ligands, and the ways to volatile products. A step outside that list may be faster. A metal complex or silane that any of our cycles doses is taken only in the pose in which it lands, even where a step makes it on the face. Some have a form that is lower by 0.2 to about 2 eV, so such a step can be far too slow. No step here joins C* to C2*, which can matter. ", "rates": "Harmonic transition-state theory, on the adsorbates' own modes less a saddle's lowest, with those under 50 cm⁻¹ raised to that, and ideal gases with their full entropy. There's no tunnelling, and equivalent paths count once. Diffusion and a molecule's landing in its adsorbed state are assumed to have no barrier. An atom joins or leaves a solid, with no barrier, as a bare adatom. On a flat face a lone one usually lies well above the solid, so the last ligand may leave more easily at a real step or island. A metal atom can also do so with one of the face's O, as at a kink, and in a further run with one halogen. Either can give etching, which may or may not be real. Where DFT's layers of a compound film's own elements, or of Al or Zn, gather into islands, atoms also pass straight between those and the solids, which can speed etching as well as growth, though a step's values are a lone adatom's. Other atoms first have to leave theirs.", "simulation": "Our own mean-field rate equations, with 15 sites a nm² and nothing fitted to measurements, ran from the clean face for up to 100 cycles. Residues can go on building up for thousands, so even a growth that isn't marked as still changing may later fall, or stop. By-products never return, one with a metal, Si or B but no C or H leaves no faster than its vapour pressure in that functional allows (where it isn't also a reactant, and the calculated solids and 100 Pa of O2 can make it up; RPBE's is often many powers of ten above the others', and can give false etching), and the face keeps its structure. In a cycle, residues stay on top and block the face, and a solid that their chemical potentials favour is only noted. The precursor was also run by itself, on the steps that all its cycles on this face share, and once more with its metal's carbides, nitrides, oxides and phosphides free to grow and one atomic layer of the film within reach. Any carbon of its own can also become graphite, with no barrier, in a third such run, and in no other. In those three its own O, and its N except on a nitride, are crowded as its other fragments are. No other solid has a surface of its own, so the model can miss the growth of an oxide that ends a real window. The cycles ended sooner only where they repeated exactly, or were very slow to integrate. Any others are marked as still changing if their deposit varied by over 5% plus 0.005 atoms a nm² in the last 30, unless they swing. A swing's mean can depend on the time steps. The metal and each calculated compound of the film's two elements can grow, with no barrier to nucleation or to mixing, though a bare metal atom reaches a compound only through its pure solid, and one atomic layer of the earlier film can react in each cycle, or in the whole of a reactant's run by itself. Many windows rest on that depth. Si or B that nothing takes up stays adsorbed, so its dose limits itself by assumption. Bare foreign adatoms that are under 1e-20 a site name no solid, unless the face also holds islands of them, or bare carbon chains.", "crowding": "A fragment's binding weakens as in DFT's layers of it, or of one with the same two or more atoms other than H, and steeply beyond the densest, which a small cell can make too sharp for a large ligand. Any other, and NH3, is raised by the layer's spreading pressure times its van der Waals footprint, and if it's volatile by at most its binding. Any attraction in DFT's layers is left out, unless single atoms gather into islands. A gas with a calculated vapour pressure counts as volatile above 1e-4 Pa, a sharp switch that can itself start or stop the growth. Only this cycle's own layers lend their curves, so another cycle on this face may crowd the same fragment differently. A molecule that may lie on top of the layer takes almost no room, so one that evaporates slowly can pile up past a layer. A metal complex's saddle is raised as its reactants are, and any other by the mean of its two sides. There are no hydrogen bonds between unlike species, so NH3 and H2O are hindered too much. In 5678 of our rev-vdW-DF2 calculations of a fragment or a saddle in a layer of another, made after this rule was chosen, the mean rise was 0.52 eV, and 0.80 eV by this rule, whose mean error was 0.50 eV (77% of the rises' mean size). 40% of those layers were of O, CO, Cl or F, and 75% on pure metals. A full layer can jam, since a step's products need their whole size in it, which can give a false lack of growth. Growth can be very sensitive to those sizes: making one residue 7% smaller cut one cycle's a hundredfold, and giving fragments that differ only in H their own sizes, in place of one, moved some onsets by over 200 K, in several functionals alike. The model also assumes that H crowds only H, that bare metal atoms crowd only each other, that a co-reactant's own O, N, halogen, Si, B, Al or Zn species crowd only each other (but for O beside a halide or oxide precursor), and that all the rest crowd each other. In DFT's layers those groups do crowd each other. The assumption stands in for a real layer's defects and for reactions on top of it, so the groups' amounts can add up to more than a real face holds. One further run has a single group."}, "checks_against_measurements": ["This model missed our pass mark against published processes (70% of each outcome right, and temperatures within 50 K, better than guessing their median and 75% in order). So did an earlier version, whose cases guided its changes. It ran at its own doses, on flat faces, and is fitted to no case, but wasn't built blind to any. Growth counted, self-limited or not, at any temperature that the paper tried, unless one foreign solid stayed favoured. The figures are rev-vdW-DF2's. Its new cases are too few for a pass. Of 6 processes that grew the metal, it grew it in 3, but all of those are just old cases with one more dose. In 6 that grew an oxide or a nitride, it grew no metal, but nothing else either. For 7 precursors, its temperatures of decomposition were a mean 219 K from the published ones (42% of the absolute temperature; +162 K with its sign), or 120 K (23%; +40 K) if their carbon can become graphite, against 85 K for guessing their median. Many of the published ones are only upper bounds, and one is disputed. On the old cases, which are no test of the changes, it grew the metal in 19 of the 24 that did (RPBE in 4, and rev-vdW-DF2 in 2 if every adsorbate crowds every other), and wrongly in 3 of the 11 that didn't. It was off by 78 K (16%; +58 K) in 18 lowest reported temperatures of growth, against 47 K for guessing, and by 267 K (50%; +255 K) in 8 of decomposition, or 126 K (24%; +37 K) with graphite, against 86 K. Temperatures outside 50 to 650 °C count as those ends, and without graphite 9 of the 15 precursors didn't decompose below 650 °C. Most of the processes that grew the metal burn the ligands of Ru, Rh or Ir, and none confirms the model's growth from a chloride, or of a silicide or an aluminide.", "The model also missed our pass mark on published processes for Co, Cu, Ni, Pt, W and four nitrides, with no silicide or aluminide among them. They were listed beforehand, but the model was then changed after runs on closely related cycles, and a few weren't calculated. In rev-vdW-DF2 it grew the metal in 13 of 15 that did (7 if every adsorbate crowds every other, and 4 in RPBE), though two of those were only a Cu precursor's own decomposition. The count stayed at 13 until more of nitrogen's steps were added, which made it 14, but that came after these results had been seen, so the gain is no test. It grew the metal in just 2 of 12 more that had been set aside as poorer tests. It grew a conducting nitride in 2 of 10 that did, and only from 450 °C. Of 28 that gave an oxide, another nitride or nothing, it wrongly grew the conductor in 11 (4 with that crowding), and nothing in 14. With O₂ or O₃ as the only co-reactant, all 12 processes of Co, Cu, Ni and W really gave oxides, but it gave the metal in 7. It was off by a mean 122 K (23% of the absolute temperature; +89 K with its sign) in 11 lowest reported temperatures of growth, most of all on the nitrides, against 79 K for guessing their median. In 11 temperatures of decomposition, many only bounds and none on Cu or Ni, it was off by 264 K (51%; +264 K), or 135 K (26%; +84 K) with graphite, against 66 K. Those figures count as 650 °C the 2 that didn't grow below that, and the 7 that didn't decompose (1 with graphite).", "Against the tabulated enthalpies of 26 whole reactions of 12 precursors (halides, carbonyls and RuO₄), for each molecule of precursor, the mean absolute error was 1.57 eV (47% of the mean size) in rev-vdW-DF2, 1.59 (47%) in r²SCAN+rVV10, 1.94 (57%) in optB88-vdW and 1.76 (52%) in RPBE. Every one was too far uphill in every method, so the methods' spread doesn't show this error. VASP repeated three of them in all but RPBE, and was a further 0.05 to 0.36 eV uphill (2% to 13% of the error). In rev-vdW-DF2, 93 differences between them of over 0.3 eV (5.1 on average) were 15% off, and 95% had the right sign. So rev-vdW-DF2 missed our pass mark (0.5 eV and 15%). For 3 that burn two precursors' ligands, the mean absolute error was 5.53 eV (8.9% of the mean size) in rev-vdW-DF2, 4.46 (7.1%) in r²SCAN+rVV10, 5.67 (9.1%) in optB88-vdW and 4.88 (7.8%) in RPBE. So rev-vdW-DF2 missed our pass mark (the same).", "Against 15 barriers of small molecules on Ru, Rh, Ir and NiAl, derived from measurements (three are those of functionals that match molecular beams, one of them RPBE), the mean absolute error was 0.41 eV (46% of the mean size) in rev-vdW-DF2, 0.50 (55%) in r²SCAN+rVV10, 0.35 (39%) in optB88-vdW and 0.16 (18%) in RPBE. On average rev-vdW-DF2 put the 7 from the gas 0.56 eV (77%) too low, the 5 splittings on the surface 0.29 eV (31%) too low and the 3 recombinations 0.28 eV (22%) too high. In rev-vdW-DF2, 29 differences between them of over 0.2 eV (0.87 on average) were 58% off, and 86% had the right sign. So rev-vdW-DF2 missed our pass mark (0.2 eV and 25%, with differences under 50% off and 85% right in sign). RPBE met it. Trends between faces are barely tested. No measured case had a halogen, a precursor or a large ligand, or was on Mo or a silicide.", "Against 9 binding energies of H, O and small molecules on Ru, Rh and Ir, derived from measurements, the mean absolute error was 0.33 eV (29% of the mean size) in rev-vdW-DF2, 0.49 (43%) in r²SCAN+rVV10, 0.33 (29%) in optB88-vdW and 0.29 (25%) in RPBE. In rev-vdW-DF2, all of them were too strong. RPBE's error is mostly that of NH₃ and two alkanes, which it binds too weakly or not at all. In rev-vdW-DF2, 7 differences between them of over 0.2 eV (0.61 on average) were 25% off, and 100% had the right sign. So rev-vdW-DF2 missed our pass mark (0.2 eV and 25%, with differences under 50% off and 85% right in sign). Trends between faces are barely tested. No measured case had a halogen, a precursor or a large ligand, or was on Mo or a compound."], "this_network": {"fragments": 47, "steps": {"with a saddle": 66, "with no saddle on their lowest proposed path": 3, "with an estimated top": 1}, "layers": 14}, "how_steps_are_given": "Each functional's list is the reaction energy and the barrier (electronic, in eV), and log10 of the rate constant per second at 200, 300 and 400 °C. All are for the bare face, and count from reactants that lie apart, so crowding changes them. A rate is the constant times each reactant's coverage, and a landing's is for one site at its dose's pressure. The bonds and the prefactor are rev-vdW-DF2's, and the prefactor goes with the electronic barrier at 300 °C. The lists of fastest steps rank only scissions, chosen transfers and desorption, and not additions or most other reverse steps, which may be faster.", "cycle": {"simulation": "rev-vdW-DF2's at 400 °C", "outcome": "no growth of MoSi2, with solid C favoured; the precursor by itself deposits more if its residues can form Mo2C", "route": "A closed route for one unit of film, which doesn't run at any useful rate. It's pieced together from the commonest steps in any of that simulation's cycles, with a preference for taking up a co-reactant and for ordinary by-products.", "net": {"reaction": "Mo(CO)6(g) + 2 SiH3CH3(g) → MoSi2(s) + C2H4(g) + 6 CO(g) + 4 H2(g)", "electronic energy, and free energy at 200, 300 and 400 °C with each gas at 1 bar, in eV": {"rev-vdW-DF2": [5.13, -0.37, -1.38, -2.39], "r²SCAN+rVV10": [5.52, 0.02, -0.99, -2.0], "optB88-vdW": [5.52, 0.02, -0.99, -2.0], "RPBE": [4.93, -0.57, -1.58, -2.59]}, "agreement": "The functionals agree on the sign at 300 °C, where they differ by up to 0.59 eV, or 48% of its mean size.", "by_other_methods": {"about": "Enthalpy at 298 K, partly from measurement. The gases and the solid's free atoms are in each method, in Gaussians, with rev-vdW-DF2's vibrations. The atoms condense by their elements' measured enthalpies of sublimation (CRC Handbook, 2000), and a compound forms from its elements in rev-vdW-DF2. It has no spin–orbit coupling, whose lowering of a heavy atom would put deposition further downhill. No rate or simulation uses it. Against the tabulated enthalpies of 12 reductions of gaseous halides and oxides by H₂, the mean absolute error was 0.46 eV (20% of the mean size) in ωB97M-V, 0.55 (23%) in ωB97M(2) and 0.35 (15%) in CCSD(T). So ωB97M-V missed our pass mark (0.5 eV and 15%). On the 26 reactions by which the slabs' methods were checked, the mean absolute error was 0.72 eV (21% of the mean size) in ωB97M-V, 0.85 (25%) in ωB97M(2) and 0.32 (9.4%) in CCSD(T). On the 3 that burn ligands, the mean absolute error was 1.68 eV (2.7% of the mean size) in ωB97M-V, 1.68 (2.7%) in ωB97M(2) and 0.32 (2.1%) in CCSD(T) (on the 1 that gave a value). No scored case had Rh or Ir.", "enthalpy_at_25_°C_eV": {"CCSD(T)": 2.3, "ωB97M-V": 2.26, "ωB97M(2)": 3.06}}}, "doses": [{"dose": "Mo(CO)6", "sum": "Mo(CO)6(g) + 2 Si* → MoSi2(s) + 6 CO(g)", "steps": [{"step": "Mo(CO)6(g) → Mo(CO)6*", "rev-vdW-DF2": [-1.15, 0.0, 3.7, 3.7, 3.6], "r²SCAN+rVV10": [-1.25, 0.0, 3.7, 3.7, 3.6], "optB88-vdW": [-1.17, 0.0, 3.7, 3.7, 3.6], "RPBE": [0.68, 0.68, -8.6, -7.2, -6.2]}, {"step": "Mo(CO)6* → Mo(CO)5* + CO*", "note": "Its top is the highest of several saddles.", "rev-vdW-DF2": [-2.52, 0.3, 9.4, 10.0, 10.3], "r²SCAN+rVV10": [-2.63, 0.36, 8.8, 9.4, 9.9], "optB88-vdW": [-2.34, 0.33, 9.1, 9.7, 10.1], "RPBE": [-2.19, 0.31, 9.3, 9.8, 10.2], "bonds_at_the_saddle": "Mo–C 2.08 Å", "log10_prefactor": 12.6}, {"step": "Mo(CO)5* → Mo(CO)4* + CO*", "note": "Its lowest proposed path had no saddle. Any further barrier is the height of a pose on that path over the lowest one.", "rev-vdW-DF2": [-1.29, 0.3, 10.5, 11.1, 11.6], "r²SCAN+rVV10": [-1.37, 0.27, 10.9, 11.4, 11.8], "optB88-vdW": [-1.26, 0.23, 11.3, 11.8, 12.1], "RPBE": [-1.1, 0.07, 13.0, 13.1, 13.1], "log10_prefactor": 13.8}, {"step": "Mo(CO)4* → Mo(CO)3* + CO*", "rev-vdW-DF2": [-0.03, 0.22, 11.4, 11.8, 12.1], "r²SCAN+rVV10": [0.01, 0.23, 11.2, 11.7, 12.0], "optB88-vdW": [-0.07, 0.21, 11.5, 11.9, 12.2], "RPBE": [-0.52, 0.0, 13.0, 13.1, 13.1], "bonds_at_the_saddle": "Mo–O 3.09 Å", "log10_prefactor": 13.7}, {"step": "Mo(CO)3* → Mo(CO)2* + CO*", "note": "Its lowest proposed path only rose, with no saddle, so the barrier is a lower bound for that path.", "rev-vdW-DF2": [-0.6, 0.59, 7.7, 8.8, 9.6], "r²SCAN+rVV10": [-0.53, 0.68, 6.8, 8.1, 9.0], "optB88-vdW": [-0.56, 0.56, 8.0, 9.1, 9.8], "RPBE": [-0.49, 0.45, 9.2, 10.0, 10.6], "log10_prefactor": 14.0}, {"step": "Mo(CO)2* → Mo(CO)* + CO*", "rev-vdW-DF2": [0.47, 0.74, 5.1, 6.5, 7.5], "r²SCAN+rVV10": [0.55, 0.77, 4.8, 6.2, 7.3], "optB88-vdW": [0.37, 0.63, 6.3, 7.5, 8.3], "RPBE": [0.43, 0.58, 6.8, 7.9, 8.7], "bonds_at_the_saddle": "Mo–O 2.85 Å", "log10_prefactor": 13.0}, {"step": "Mo(CO)* → Mo* + CO*", "rev-vdW-DF2": [-0.06, 0.05, 12.1, 12.2, 12.3], "r²SCAN+rVV10": [0.02, 0.05, 12.1, 12.3, 12.3], "optB88-vdW": [-0.04, 0.07, 11.9, 12.0, 12.1], "RPBE": [-0.2, 0.0, 12.9, 12.9, 12.8], "bonds_at_the_saddle": "Mo–O 2.88 Å", "log10_prefactor": 12.7}, {"step": "CO* → CO(g)", "times": "6", "rev-vdW-DF2": [2.03, 2.03, -5.3, -1.7, 0.8], "r²SCAN+rVV10": [2.08, 2.08, -5.9, -2.2, 0.4], "optB88-vdW": [1.99, 1.99, -4.8, -1.3, 1.1], "RPBE": [1.62, 1.62, -1.0, 1.9, 3.8], "log10_prefactor": 16.2}, {"step": "Mo* → Mo(s)", "reaction_energy_eV": {"rev-vdW-DF2": -1.89, "r²SCAN+rVV10": -2.04, "optB88-vdW": -1.8, "RPBE": -1.8}}, {"step": "3 Mo(s) + Si* → Mo3Si(s)", "times": "1/3", "reaction_energy_eV": {"rev-vdW-DF2": -0.9, "r²SCAN+rVV10": -1.05, "optB88-vdW": -0.75, "RPBE": -0.99}}, {"step": "1/5 Mo3Si(s) + Si* → 3/5 MoSi2(s)", "times": "5/3", "reaction_energy_eV": {"rev-vdW-DF2": -0.26, "r²SCAN+rVV10": -0.3, "optB88-vdW": -0.15, "RPBE": -0.34}}]}, {"dose": "SiH3CH3", "sum": "2 SiH3CH3(g) → C2H4(g) + 4 H2(g) + 2 Si*", "steps": [{"step": "SiH3CH3(g) → SiH3CH3*", "times": "2", "rev-vdW-DF2": [-1.36, 0.0, 5.1, 5.0, 5.0], "r²SCAN+rVV10": [-1.48, 0.0, 5.1, 5.0, 5.0], "optB88-vdW": [-1.22, 0.0, 5.1, 5.0, 5.0], "RPBE": [-0.53, 0.0, 5.1, 5.0, 5.0]}, {"step": "SiH3CH3* → SiH2CH3* + H*", "times": "2", "rev-vdW-DF2": [0.03, 0.03, 12.7, 12.7, 12.8], "r²SCAN+rVV10": [0.13, 0.13, 11.6, 12.0, 12.3], "optB88-vdW": [-0.03, 0.01, 12.7, 12.7, 12.8], "RPBE": [-0.01, 0.02, 12.6, 12.7, 12.7], "bonds_at_the_saddle": "Si–H 2.31 Å", "log10_prefactor": 13.0}, {"step": "SiH2CH3* → SiHCH3* + H*", "times": "2", "rev-vdW-DF2": [-0.3, 0.24, 11.0, 11.4, 11.6], "r²SCAN+rVV10": [-0.38, 0.2, 11.4, 11.7, 11.9], "optB88-vdW": [-0.24, 0.28, 10.5, 11.0, 11.3], "RPBE": [-0.26, 0.29, 10.5, 10.9, 11.3], "bonds_at_the_saddle": "Si–H 2.77 Å", "log10_prefactor": 13.5}, {"step": "SiHCH3* → SiCH3* + H*", "times": "2", "note": "Its lowest proposed path had no saddle. Any further barrier is the height of a pose on that path over the lowest one.", "rev-vdW-DF2": [0.13, 0.13, 13.0, 13.1, 13.1], "r²SCAN+rVV10": [0.18, 0.18, 12.5, 12.9, 13.1], "optB88-vdW": [0.12, 0.12, 13.0, 13.1, 13.1], "RPBE": [0.14, 0.14, 12.9, 13.1, 13.1], "log10_prefactor": 14.3}, {"step": "SiCH3* → CH3* + Si*", "times": "2", "rev-vdW-DF2": [0.42, 1.05, 1.3, 3.2, 4.5], "r²SCAN+rVV10": [0.52, 1.22, -0.6, 1.7, 3.2], "optB88-vdW": [0.42, 1.06, 1.2, 3.1, 4.5], "RPBE": [0.72, 1.28, -1.1, 1.2, 2.8], "bonds_at_the_saddle": "C–Si 2.33 Å", "log10_prefactor": 12.4}, {"step": "CH3* → CH2* + H*", "times": "2", "rev-vdW-DF2": [-0.06, 0.48, 9.0, 9.7, 10.2], "r²SCAN+rVV10": [-0.09, 0.56, 8.1, 9.0, 9.6], "optB88-vdW": [-0.01, 0.51, 8.7, 9.5, 10.0], "RPBE": [0.07, 0.54, 8.3, 9.2, 9.8], "bonds_at_the_saddle": "C–H 1.72 Å", "log10_prefactor": 13.9}, {"step": "2 CH2* → C2H4*", "rev-vdW-DF2": [-0.04, 1.45, -2.7, 0.2, 2.2], "r²SCAN+rVV10": [-0.01, 1.68, -5.2, -1.9, 0.5], "optB88-vdW": [-0.06, 1.39, -2.0, 0.7, 2.7], "RPBE": [-0.04, 1.38, -1.9, 0.8, 2.7], "bonds_at_the_saddle": "C–C 2.26 Å", "log10_prefactor": 12.9}, {"step": "C2H4* → C2H4(g)", "rev-vdW-DF2": [1.25, 1.25, 4.3, 6.6, 8.2], "r²SCAN+rVV10": [1.44, 1.44, 2.3, 4.9, 6.8], "optB88-vdW": [1.14, 1.14, 5.4, 7.5, 9.0], "RPBE": [0.36, 0.36, 13.0, 13.1, 13.1], "log10_prefactor": 17.6}, {"step": "2 H* → H2*", "times": "4", "rev-vdW-DF2": [-0.14, 0.15, 11.0, 11.3, 11.5], "r²SCAN+rVV10": [-0.21, 0.1, 11.5, 11.7, 11.8], "optB88-vdW": [-0.1, 0.22, 10.3, 10.7, 11.0], "RPBE": [-0.2, 0.11, 11.4, 11.6, 11.8], "bonds_at_the_saddle": "H–H 1.38 Å", "log10_prefactor": 12.6}, {"step": "H2* → H2(g)", "times": "4", "rev-vdW-DF2": [0.61, 0.61, 8.6, 9.6, 10.3], "r²SCAN+rVV10": [0.69, 0.69, 7.7, 8.9, 9.7], "optB88-vdW": [0.55, 0.55, 9.3, 10.1, 10.7], "RPBE": [0.38, 0.38, 11.1, 11.6, 12.0], "log10_prefactor": 15.0}]}]}, "competing_reactions": {"fastest_steps_of_each_reactant_and_ligand": {"Mo(CO)6*": [{"step": "Mo(CO)6* → Mo(CO)5* + CO*", "values": "as above"}, {"step": "Mo(CO)6* → Mo(CO)6(g)", "rev-vdW-DF2": [1.15, 1.15, 5.8, 7.8, 9.2], "r²SCAN+rVV10": [1.25, 1.25, 4.7, 6.9, 8.5], "optB88-vdW": [1.17, 1.17, 5.6, 7.7, 9.1], "RPBE": [-0.68, 0.0, 13.0, 13.1, 13.1], "log10_prefactor": 17.9}], "SiH3CH3*": [{"step": "SiH3CH3* → SiH2CH3* + H*", "values": "as above"}, {"step": "SiH3CH3* → SiH3CH3(g)", "rev-vdW-DF2": [1.36, 1.36, 1.5, 4.0, 5.7], "r²SCAN+rVV10": [1.48, 1.48, 0.3, 3.0, 4.9], "optB88-vdW": [1.22, 1.22, 3.0, 5.3, 6.8], "RPBE": [0.53, 0.53, 10.3, 11.3, 12.0], "log10_prefactor": 16.0}, {"step": "SiH3CH3* → SiH3* + CH3*", "rev-vdW-DF2": [0.5, 1.11, -0.1, 2.0, 3.5], "r²SCAN+rVV10": [0.61, 1.2, -1.1, 1.2, 2.8], "optB88-vdW": [0.45, 1.12, -0.2, 1.9, 3.4], "RPBE": [0.59, 1.21, -1.1, 1.2, 2.7], "bonds_at_the_saddle": "C–Si 2.30 Å", "log10_prefactor": 11.8}], "CO*": [{"step": "CO* → CO(g)", "values": "as above"}, {"step": "CO* → C* + O*", "rev-vdW-DF2": [-0.33, 1.7, -5.9, -2.9, -0.7], "r²SCAN+rVV10": [-0.55, 1.69, -5.9, -2.8, -0.7], "optB88-vdW": [-0.36, 1.68, -5.7, -2.7, -0.6], "RPBE": [0.07, 2.04, -9.6, -5.9, -3.3], "bonds_at_the_saddle": "C–O 1.87 Å", "log10_prefactor": 12.0}]}, "the_precursor_alone": {"about": "One dose and purge of the precursor on the clean face at 400 °C, in rev-vdW-DF2's simulation.", "gases_given_off_less_taken_up_per_nm2": {"CO(g)": 820, "Mo(CO)6(g)": -140, "CO2(g)": 0.022}, "left_on_each_nm2": {"C*": 0.12, "O*": 0.1}, "one_of_its_routes": "Mo(CO)6(g) → Mo(s) + 6 CO(g)", "steps": [{"step": "Mo(CO)6(g) → Mo(CO)6*", "values": "as above"}, {"step": "Mo(CO)6* → Mo(CO)5* + CO*", "values": "as above"}, {"step": "Mo(CO)5* → Mo(CO)4* + CO*", "values": "as above"}, {"step": "Mo(CO)4* → Mo(CO)3* + CO*", "values": "as above"}, {"step": "Mo(CO)3* → Mo(CO)2* + CO*", "values": "as above"}, {"step": "Mo(CO)2* → Mo(CO)* + CO*", "values": "as above"}, {"step": "Mo(CO)* → Mo* + CO*", "values": "as above"}, {"step": "CO* → CO(g)", "times": "6", "values": "as above"}, {"step": "Mo* → Mo(s)", "values": "as above"}]}, "by_thermodynamics": {"about": "Each reactant's most favourable overall reaction by itself or with the film, whatever its rate, among the calculated solids and this network's gases, by rev-vdW-DF2's free energy at 300 °C.", "Mo(CO)6": {"reaction": "8/3 MoSi2(s) + Mo(CO)6(g) → 3 SiO2(s) + 11/3 MoC(s) + 7/3 SiC(s)", "electronic energy, and free energy at 200, 300 and 400 °C with each gas at 1 bar, in eV": {"rev-vdW-DF2": [-16.04, -13.98, -13.54, -13.11], "r²SCAN+rVV10": [-17.69, -15.62, -15.19, -14.76], "optB88-vdW": [-17.06, -15.0, -14.56, -14.13], "RPBE": [-11.24, -9.18, -8.74, -8.31]}, "agreement": "The functionals agree on the sign at 300 °C, where they differ by up to 6.45 eV, or 50% of its mean size."}, "SiH3CH3": {"reaction": "SiH3CH3(g) → SiC(s) + 3 H2(g)", "electronic energy, and free energy at 200, 300 and 400 °C with each gas at 1 bar, in eV": {"rev-vdW-DF2": [-0.01, -1.2, -1.38, -1.57], "r²SCAN+rVV10": [0.08, -1.11, -1.29, -1.48], "optB88-vdW": [0.03, -1.17, -1.35, -1.53], "RPBE": [0.6, -0.59, -0.77, -0.96]}, "agreement": "The functionals agree on the sign at 300 °C, where they differ by up to 0.61 eV, or 51% of its mean size."}}, "decomposition_in_the_gas": {"method": "Single points in Gaussian bases in our DFT code, on PBE0-D3(BJ) structures, for the single steps that a search with the learned potential OrbMol-v2 found likeliest. Saddles have transition-state theory's rates, and bonds that break without one a ceiling, from rejoining at every collision. The rates are for 10 Pa of the vapour in 100 Pa of N2, and are forward ones alone, so less is lost where the products rejoin. Surfaces, chains and routes of several steps aren't counted, and can be far faster. Against 5 measured rates of silanes' and aluminium alkyls' eliminations at high pressure, the rates were off by a mean factor of 18.1 in ωB97M-V, 19.8 in PBE0-D3(BJ) and 86.0 in r²SCAN-D4. As free-energy barriers, in ωB97M-V, 8 differences between them of over 0.2 eV (0.68 on average) were 29% off, and 100% had the right sign. So ωB97M-V missed our pass mark (tenfold, with differences under 50% off and 85% right in sign). No transition metal's rate was checked, nor the slowing at low pressure. These rates aren't in the simulation.", "Mo(CO)6": {"fastest_at_400_°C": "Mo(CO)6 → Mo(CO)5 + CO", "log10 of a ceiling on the calculated channels' forward rate per second at 200, 300 and 400 °C": {"ωB97M-V": [1.6, 4.4, 5.6], "PBE0-D3(BJ)": [0.0, 3.2, 5.1], "r²SCAN-D4": [0.0, 3.2, 5.1], "ωB97M(2)": [0.3, 3.5, 5.2], "CCSD(T)": [1.2, 4.1, 5.5]}}, "SiH3CH3": {"fastest_at_400_°C": "SiH3CH3 → SiHCH3 + H2", "doubts": ["This molecule is one of the check's. At 915 °C and high pressure, ωB97M-V's rate for single molecules is 1.8 times too slow."], "log10 of the calculated channels' forward rate per second at 200, 300 and 400 °C": {"ωB97M-V": [-14.1, -9.2, -5.7], "PBE0-D3(BJ)": [-12.9, -8.2, -4.9], "r²SCAN-D4": [-12.6, -7.9, -4.7], "ωB97M(2)": [-15.1, -10.0, -6.4], "CCSD(T)": [-14.6, -9.5, -6.0]}}}}, "simulated_growth": {"about": "Simulated every 25 °C. Growth is the metal's atoms a nm² in the last cycle, and counts from 0.15. It's unlimited, as in chemical vapour deposition, if it's over 30 or if a dose of the precursor by itself still deposits over a quarter as much after 200 to 1,900 s of it, on the shared steps, which lack any traps or routes that this cycle's add. That deposit may then still be changing, by tenfold or more. What one reactant deposits otherwise is named at about that share, and etching is a net loss of the metal. Such rates assume an endless supply of gas. Self-limited growth needn't be saturated, since the cycle may clear the residues that stop a reactant by itself. A window is where growth is self-limited, the metal's share of the deposit is within 9 at.% of the film's, the precursor doesn't go on depositing with its residues, and no foreign solid is named. One is named only if it's favoured at the end of every dose (in unlimited growth, of the precursor's), among the elements and the incomplete set of compounds, nearly all binary, that were calculated. The face also has to hold over one atom a nm² of each of its foreign elements, even if only in whole ligands, so a solid may be favoured within a window too. Of several, the one that gains most for each of its atoms is named, though another may be more stable. All four functionals put every checked deposition from a halide, a carbonyl or RuO4 too far uphill, by about half of its enthalpy's mean size, so a lack of growth, or etching, may be false even where they agree.", "doubt": "Any metal from the precursor by itself grows at this compound face's rates, though it would soon cover the face, so such growth may be false. The precursor's carbon has no sink in the model's main runs, so any that stays shuts the face, and limits the growth by assumption. A lack of deposition by the precursor alone, or a window's upper end, is therefore no sign that it's stable. In the other limit, if its carbon can also become graphite with no barrier, which may be too easy, the precursor alone first goes on depositing at 225 °C in rev-vdW-DF2. Only bare C atoms and chains become graphite, so any other fragments can jam the face, and delay that by over 100 K.", "rev-vdW-DF2": {"outcomes": {"50 to 300 °C": "no growth of MoSi2, with solid C favoured", "325 to 650 °C": "no growth of MoSi2, with solid C favoured; the precursor by itself deposits more if its residues can form Mo2C"}, "°C": [100, 150, 200, 250, 300, 350, 400], "Mo in a cycle": [0, 0, 0, 0, 0, 0, 0], "Si in a cycle": [0, 0, 0, 0.0087, 0, 0, 0], "Mo from the precursor alone, with no sink for its carbon": [0, 0.0069, 0.07, 0.64, 4.3, 15, 13], "the same if its residues can form solids": [0, 0.0069, 0.07, 0.64, 4.9, 29, 140], "Mo from the precursor alone, if its residues can form solids, and its carbon graphite, with no barrier": [0, 0.0069, 0.07, 0.64, 4.9, 29, 140], "C left in broken ligands by its first dose": [0, 0, 0, 0, 0.014, 0.12, 0.12], "at_400_°C_where_the_cycles_give_no_growth": {"left_on_each_nm2": {"Si*": 14, "C2*": 9.6}}}, "r²SCAN+rVV10": {"outcomes": {"50 to 300 °C": "no growth of MoSi2, with solid C favoured", "325 to 650 °C": "no growth of MoSi2, with solid C favoured; the precursor by itself deposits more if its residues can form Mo2C"}, "°C": [100, 150, 200, 250, 300, 350, 400], "Mo in a cycle": [0, 0, 0, 0, 0, 0, 0], "Si in a cycle": [0.013, 0, 0, 0, 0, 0, 0], "Mo from the precursor alone, with no sink for its carbon": [0, 0, 0.034, 0.33, 2.5, 8.2, 7.0], "the same if its residues can form solids": [0, 0, 0.034, 0.33, 2.7, 17, 81], "Mo from the precursor alone, if its residues can form solids, and its carbon graphite, with no barrier": [0, 0, 0.034, 0.33, 2.7, 17, 81], "C left in broken ligands by its first dose": [0, 0, 0, 0, 0.014, 0.18, 0.25], "at_400_°C_where_the_cycles_give_no_growth": {"left_on_each_nm2": {"Si*": 14, "C2*": 6.7}}}, "optB88-vdW": {"outcomes": {"50 to 275 °C": "no growth of MoSi2, with solid C favoured", "300 to 650 °C": "no growth of MoSi2, with solid C favoured; the precursor by itself deposits more if its residues can form Mo2C"}, "°C": [100, 150, 200, 250, 300, 350, 400], "Mo in a cycle": [0, 0, 0, 0, 0, 0, 0], "Si in a cycle": [0, 0, 0, 0.008, 0, 0, 0], "Mo from the precursor alone, with no sink for its carbon": [0, 0.0085, 0.1, 0.99, 6.3, 24, 12], "the same if its residues can form solids": [0, 0.0085, 0.1, 0.99, 7.7, 44, 210], "Mo from the precursor alone, if its residues can form solids, and its carbon graphite, with no barrier": [0, 0.0085, 0.1, 0.99, 7.7, 44, 210], "C left in broken ligands by its first dose": [0, 0, 0, 0, 0.021, 0.094, 0.12], "at_400_°C_where_the_cycles_give_no_growth": {"left_on_each_nm2": {"Si*": 14, "C2*": 9.1}}}, "RPBE": {"outcomes": {"50 to 75 °C": "no growth of MoSi2, with solid SiC favoured", "100 to 550 °C": "no growth of MoSi2, with solid C favoured", "575 to 650 °C": "no growth of MoSi2, with solid SiC favoured"}, "°C": [100, 150, 200, 250, 300, 350, 400], "Mo in a cycle": [0, 0, 0, 0, 0, 0, 0], "Si in a cycle": [0, 0, 0, 0, 0, 0, 0], "Mo from the precursor alone, with no sink for its carbon": [0, 0, 0, 0, 0, 0, 0], "Mo from the precursor alone, if its residues can form solids, and its carbon graphite, with no barrier": [0, 0, 0, 0, 0, 0, 0], "C left in broken ligands by its first dose": [0, 0, 0, 0, 0, 0, 0], "at_400_°C_where_the_cycles_give_no_growth": {"left_on_each_nm2": {"Si*": 14, "C2*": 4.0, "C*": 0.059}, "most_limiting_step": "The face is still slowly filling with C, of which the doses remove less than they bring."}}, "rev-vdW-DF2, if every adsorbate crowds every other": {"50 to 225 °C": "no growth of MoSi2, with solid C favoured", "250 to 300 °C": "no growth of MoSi2", "325 to 350 °C": "no growth of MoSi2; the precursor by itself deposits more if its residues can form Mo2C", "375 to 650 °C": "no growth of MoSi2, with solid C favoured; the precursor by itself deposits more if its residues can form Mo2C"}}, "one_simulated_cycle": {"about": "Cycle 100 of rev-vdW-DF2's simulation at 400 °C, on each nm². Only the largest amounts are given.", "doses": [{"dose": "Mo(CO)6", "gases_given_off_less_taken_up": {}, "left_after_its_purge": {"Si*": 14, "C2*": 9.6}, "change_in_solids": {}}, {"dose": "SiH3CH3", "gases_given_off_less_taken_up": {}, "left_after_its_purge": {"Si*": 14, "C2*": 9.6}, "change_in_solids": {}}]}, "simulated_window_up_to_400_°C": {"rev-vdW-DF2": "none", "r²SCAN+rVV10": "none", "optB88-vdW": "none", "RPBE": "none", "agreement": "No functional has one.", "rev-vdW-DF2, if every adsorbate crowds every other": "none"}}